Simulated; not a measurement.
{"formula": "Cs2CuNbSe4", "space_group": "Fddd", "property": "an insulator's quasiparticle gap, as photoemission measures it", "method": {"name": "G₀W₀, starting from the crystal as relaxed in r²SCAN+rVV10", "program": "dft", "settings": {"start": "HSE06"}, "as_run": ["G₀W₀ from HSE06, by the DFT code, on the structure that r²SCAN+rVV10 relaxed in the DFT code, with the screening's full dependence on frequency and without spin–orbit coupling or phonons."], "by_quantity": ["band gap, least direct gap: G₀W₀ from HSE06"], "in_general": "One step of many-body perturbation theory corrects a starting functional's band edges for screened exchange and correlation. Excitons, phonons and spin–orbit coupling, which usually lower absorption edges, are left out. Started from r²SCAN it averaged 0.1 eV above 24 simple solids' measured gaps, and started from HSE06 0.3, scattering by 0.2. Those tests extrapolated the basis, where this calculation takes the DFT code's correction for it, and their errors needn't hold where compact d or f levels form a band edge. The DFT code calculates the quasiparticle levels. Our own scripts extrapolate them in k-points, apply the DFT code's correction for the incomplete basis, interpolate the corrections onto the crystal's denser bands, and for heavy atoms may estimate spin–orbit coupling from its effect in r²SCAN."}, "notes": ["G₀W₀ from HSE06, by the DFT code, on the structure that r²SCAN+rVV10 relaxed in the DFT code, with the screening's full dependence on frequency and without spin–orbit coupling or phonons."], "caution": "Some of these results are doubtful; see the notes after them.", "values": {"band_gap_by_G₀W₀_from_HSE06_in_eV": 3.18, "least_direct_gap_by_G₀W₀_from_HSE06_in_eV": 3.57, "excess_of_the_least_direct_gap_over_the_band_gap_by_G₀W₀_from_HSE06_in_eV": 0.39}, "structure": {"origin_choice": 2, "cell": {"a": 5.773, "b": 14.454, "c": 25.259}, "sites": [["Cs", "16g", 0.125, 0.125, 0.4461], ["Cu", "8a", 0.125, 0.125, 0.125], ["Nb", "8b", 0.125, 0.125, 0.625], ["Se", "32h", 0.1219, 0.2796, 0.9295]], "relaxed_in": "r²SCAN+rVV10", "starting_structure": "a measured one from the Crystallography Open Database"}, "notes_on_the_results": {"notes": ["Band gap by G₀W₀: 3.18 eV, indirect, from a point near k = (0.57, 0.08, 0.08) to Γ. The least direct gap is 3.57 eV, at a point near k = (0.47, 0, 0). Here k is in the reciprocal axes of the conventional cell.", "In HSE06, G₀W₀'s two edge states lie 2.56 eV apart. With bare exact exchange in place of HSE06's exchange and correlation they would lie 9.6 eV apart, so screening takes back 6.5 eV. The quasiparticles' weights Z are 0.77 at the top and 0.78 at the bottom.", "Convergence: 15 k-points, with the screening and the empty bands cut off at 100 eV, give an unconverged 3.15 eV between the final edge states. Extrapolating the mesh, from 5 and 15 points, changes that by −0.01 eV. The DFT code's own correction for the incomplete basis, taken from two further runs on that finer mesh, one without it and one with it and with the program's own choice of bands and screening cutoff, changes those states' separation by +0.04 eV. An edge lies between the mesh's points, where the correction is interpolated. The numerical error is about ±0.26 eV, mostly from the basis. That error's share from the basis isn't measured for this crystal, but is taken as 40% of the correction, and at least 0.25 eV.", "The compact d levels of Cu converge very slowly with the basis in GW, so where they form a band edge, the gap rests on the DFT code's correction for that basis, and may be off by a few tenths of an eV. Spin–orbit coupling narrows r²SCAN's gap by 0.03 eV."], "on_the_method": {"caveats": ["The compact d levels of Cu converge very slowly with the basis in GW, so where they form a band edge, the gap rests on the DFT code's correction for that basis, and may be off by a few tenths of an eV.", "An edge lies between the mesh's points, where the correction is interpolated. The numerical error is about ±0.26 eV, mostly from the basis. That error's share from the basis isn't measured for this crystal, but is taken as 40% of the correction, and at least 0.25 eV."], "uncertainty_of_the_calculation": {"band gap": "0.26 eV"}}}, "run_times": {"this_calculation": ["G₀W₀@HSE06 quasiparticle energies with their ground state (16 atoms, 5 k-points, 1,310 bands, 100 eV screening cutoff): 34 s on 16 vCPUs (AMD EPYC).", "G₀W₀@HSE06 quasiparticle energies with their ground state (16 atoms, 15 k-points, 1,310 bands, 100 eV screening cutoff): 61 s on 60 vCPUs (AMD EPYC).", "G₀W₀@HSE06 quasiparticle energies without the basis correction, with their ground state (16 atoms, 15 k-points, 1,310 bands, 100 eV screening cutoff): 2.8 min on 16 vCPUs (Intel Xeon).", "G₀W₀@HSE06 quasiparticle energies with the basis correction, with their ground state (16 atoms, 15 k-points, 768 bands, 100 eV screening cutoff): 2.2 min on 16 vCPUs (Intel Xeon).", "r²SCAN+rVV10 single point with band energies (16 atoms, 20 k-points, bands at 4 k-points): 11 s on 4 vCPUs (AMD EPYC).", "r²SCAN single point, 2 runs (16 atoms): 13 s (20 k-points) and 23 s (80 k-points) on 4 vCPUs (AMD EPYC).", "r²SCAN single point with band energies, 3 runs (16 atoms, 20 k-points): from 7 s (bands at 27 k-points) to 17 s (bands at 45 k-points) on 16 vCPUs, summing to 38 s.", "r²SCAN single point with band energies (16 atoms, 20 k-points, bands at 2 k-points): 18 s on 4 vCPUs (AMD EPYC).", "r²SCAN+SOC single point with band energies (16 atoms, 20 k-points, with a search for the band edges over many further k-points): 37 s on 16 vCPUs (Intel Xeon).", "Together these used 2.9 vCPU-hours."]}}